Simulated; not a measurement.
{"series": "Guests making the same hops into vacancies of amorphous Ru₇₂B₂₈, in which only the guest changes", "guest": "Rh", "host": "amorphous Ru₇₂B₂₈", "what": "One Rh atom on a site of Ru, hopping into a vacancy of that site's element beside it. A real glass needn't diffuse by vacancies, which can close up, above all when it's warm.", "method": "Plane-wave PAW DFT in our DFT code, in neutral cells at the host's own lattice, with a Gaussian smearing of 0.1 eV and no vibrational terms. r²SCAN relaxed the atoms to about 0.025 eV/Å, and ran climbing-image elastic bands to 0.06, at the one k-point (¼, ¼, ¼) and without the program's default test that a top has only one unstable direction. Its energies are single points with a search for lower electronic states, on a shifted 2×2×2 mesh, with a smooth cutoff centred on 510 eV, and are extrapolated to no smearing. PBEsol and RPBE have the same structures, scaled to the host's volume in that functional, with no relaxation or search of their own, so a very low barrier can come out negative. They start from r²SCAN's state, or for a foreign guest from V to Ni afresh, with a moment on it.", "search": "The learned potential PET-MAD-S 1.6 tried 24 random vacancies, each with up to three of its nearest like atoms. 24 stayed open at both ends of a hop with a barrier, and each took its easiest such hop. r²SCAN ran 12 of them for the host's own atom, and these are among those that it confirmed. So they aren't a fair sample of all its sites, and probably favour that atom over a guest. A guest starts from that atom's band. The potential also relaxed three bowed paths for it, and r²SCAN ran the lowest that went another way, if that was about as low. Other neighbours' hops, and the vacancy's way back round the guest, weren't tried.", "definitions": "The substitution energy is that of exchanging a host atom for the guest, with both elements as reservoirs. It and the binding count from any lower state to which the host relaxed once its atom was put back (host_settled_by_eV). A vacancy's formation energy is against its own element too. The binding is positive where the guest makes the vacancy cheaper to form. The barrier is the path's top over its start. The activation over the host's own atom is the guest's barrier, less that atom's on the same hop and less the binding. An element's reference is its crystal, relaxed in each functional: face-centred cubic Rh; hexagonal close-packed Ru. A rate is (kT/h) exp(−barrier/kT), with that prefactor assumed, for a guest that is already at the start. It ignores the hop back, and so is no rate of diffusion. Neighbours lie within 0.45 Å of the sum of the two covalent radii. Charges and volumes are Bader's, and are null where the program warned of unstable basins at or beside the guest, and for Be, whose charges proved erratic. Moments are Hirshfeld's, and in a host that is otherwise no magnet a small one on the cell alone may be an artefact. atoms_near lists those within 3.6 Å of the guest, by their x, y and z from it in Å. band is at the one k-point, and gives each image's distance of the guest from its start in Å, and its energy in eV. Of the other bands, an unfinished one was usually stopped as too high, so its top is no saddle, and one to no well ends under 0.05 eV below its top. band's_warnings are the program's own codes. estimated_change_at_a_relaxed_volume_eV comes from the pressures and the bulk modulus, and isn't included in any value.", "lab_check": "This missed its check. In 16 cases in Pd–Cu–Si and Fe–Ni–B glasses, changes between guests in the main method's mean activation over the host's own atom were set against those in measured activation energies of diffusion (as tabulated by Faupel et al., Rev. Mod. Phys., 2003). They were off by a mean of 0.92 eV, or 105% of their measured size, and 20 of the 45 over 0.3 eV had the right sign. No barrier, binding, substitution energy or vacancy's energy was checked by itself.", "known_errors": "Sites differ, and one guest's barriers in one host scatter by a median 60% of their mean. A missed path leaves a barrier too high. Twice as many bowed paths from another seed moved 48 barriers by a mean of 0.000 eV (0.0% of their mean size). Going from the one k-point to the mesh moved 1309 barriers of voids and vacancies by a mean of 0.05 eV (5% of their mean size), and a 3×3×3 mesh then moved 16 voids' barriers by a mean of 0.02 eV (1% of their mean size). VASP's r²SCAN, on the same structures, differed from 23 barriers by a mean of 0.005 eV (0.5% of their mean size). The test of a top's order left 13 voids' barriers unchanged, 12 of them in metallic glasses. Three more, in trial cells of nitrides, gave no comparison, as the repeat found a lower start. No larger cell was tried.", "the_host": {"cells": "3 periodic cells with no surface, chosen from four or five for a low energy and no strong Bragg peak, though so small a cell can be partly ordered or demixed. Learned potentials quenched them from the melt (NEP89, under 1 GPa, at about 10, 40 and 600 K/ps). The learned PET-MAD-S 1.6 annealed each briefly and kept whichever of 270 or more local disturbances, swaps of unlike atoms among them, lowered it, and r²SCAN relaxed it to about zero stress. Such a glass can still settle further, and a deposited film can be more porous, less pure or crystalline.", "atoms_in_a_cell": {"B": 30, "Ru": 78}, "in_r²SCAN_without_spin": {"density_g_cm3": 10.73, "one_cell's_rough_bulk_modulus_GPa": 310, "states_at_the_Fermi_level_per_eV_and_atom": 0.76, "mean_Bader_charges_e": {"B": -0.12, "Ru": 0.05}}}, "over_the_hops": {"on_Ru_sites": {"substitution_energy_eV": {"count": 4, "mean": {"r²SCAN": -0.13, "PBEsol": -0.15, "RPBE": -0.12}, "r²SCAN's_range": [-0.21, 0.03], "r²SCAN's_standard_error": 0.05, "methods'_agreement_beyond_0.05_eV": {"on_each_member's_sign": {"agree": 3, "disagree": 0, "too_close_to_tell": 1}, "on_each_pair's_order": {"agree": 3, "disagree": 0, "too_close_to_tell": 3}}}, "binding_to_the_vacancy_eV": {"count": 4, "mean": {"r²SCAN": 0.11, "PBEsol": 0.09, "RPBE": 0.1}, "r²SCAN's_range": [0.02, 0.18], "r²SCAN's_standard_error": 0.04, "methods'_agreement_beyond_0.05_eV": {"on_each_member's_sign": {"agree": 3, "disagree": 0, "too_close_to_tell": 1}, "on_each_pair's_order": {"agree": 4, "disagree": 0, "too_close_to_tell": 2}}}, "barrier_eV": {"count": 4, "mean": {"r²SCAN": 0.59, "PBEsol": 0.57, "RPBE": 0.52}, "r²SCAN's_range": [0.2, 1.39], "r²SCAN's_standard_error": 0.27, "methods'_agreement_beyond_0.05_eV": {"on_each_member's_sign": {"agree": 4, "disagree": 0}, "on_each_pair's_order": {"agree": 5, "disagree": 0, "too_close_to_tell": 1}}}, "activation_over_the_host's_own_atom_eV": {"count": 4, "mean": {"r²SCAN": -0.31, "PBEsol": -0.29, "RPBE": -0.28}, "r²SCAN's_range": [-0.46, -0.07], "r²SCAN's_standard_error": 0.08, "methods'_agreement_beyond_0.05_eV": {"on_each_member's_sign": {"agree": 4, "disagree": 0}, "on_each_pair's_order": {"agree": 5, "disagree": 0, "too_close_to_tell": 1}}}}}, "hops": [{"hop": 1, "cell": 1, "between_sites_of": "Ru", "barrier_eV": {"r²SCAN": 0.2, "PBEsol": 0.11, "RPBE": 0.12}, "end_over_start_eV": {"r²SCAN": -0.47, "PBEsol": -0.6, "RPBE": -0.42}, "substitution_energy_eV": {"r²SCAN": -0.18, "PBEsol": -0.2, "RPBE": -0.16}, "binding_to_the_vacancy_eV": {"r²SCAN": 0.02, "PBEsol": 0.0, "RPBE": 0.0}, "activation_over_the_host's_own_atom_eV": {"r²SCAN": -0.35, "PBEsol": -0.3, "RPBE": -0.33}, "barrier_of_the_host's_own_atom_eV": {"r²SCAN": 0.53, "PBEsol": 0.41, "RPBE": 0.45}, "vacancy's_formation_energy_with_no_guest_eV": {"r²SCAN": 1.32, "PBEsol": 1.59, "RPBE": 1.26}, "log10_of_the_hop's_rate_per_s": {"100 °C": {"r²SCAN": 10.2, "PBEsol": 11.3, "RPBE": 11.2, "spread": 1.1}, "400 °C": {"r²SCAN": 11.7, "PBEsol": 12.3, "RPBE": 12.2, "spread": 0.6}}, "in_r²SCAN": {"with_no_vacancy": {"distance_from_the_site_Å": 0.0, "neighbours": {"B": {"count": 3, "shortest_Å": 2.05, "mean_Å": 2.17}, "Ru": {"count": 9, "shortest_Å": 2.63, "mean_Å": 2.74}}, "charge_e": -0.25, "volume_Å³": 13.8, "moment_μB": 0.0}, "at_the_start": {"neighbours": {"B": {"count": 3, "shortest_Å": 2.05, "mean_Å": 2.17}, "Ru": {"count": 9, "shortest_Å": 2.7, "mean_Å": 2.85}}, "charge_e": -0.2, "volume_Å³": 15.7, "moment_μB": 0.0, "atoms_near": "B 1.32 0.96 1.23; B -0.01 -2.16 0.52; B -0.71 1.77 -1.15; Ru -1.46 -2.04 -0.99; Ru 1.39 2.32 -0.53; Ru -2.47 0.45 -1.16; Ru -1.96 -1.20 1.53; Ru -0.27 0.31 2.73; Ru 0.12 0.58 -2.75; Ru -1.75 1.89 1.17; Ru 1.97 -1.23 1.93; Ru 3.21 0.69 0.15; Ru 0.41 2.87 2.11; Ru 0.30 -2.18 -2.84"}, "at_the_top": {"neighbours": {"B": {"count": 2, "shortest_Å": 2.04, "mean_Å": 2.09}, "Ru": {"count": 9, "shortest_Å": 2.66, "mean_Å": 2.96}}, "charge_e": -0.17, "volume_Å³": 16.5, "moment_μB": 0.0, "atoms_near": "B 0.50 1.31 1.48; B -0.72 -1.87 0.77; Ru -0.50 1.07 -2.38; Ru -2.01 -1.61 -0.86; B -1.32 2.26 -0.93; Ru 1.50 -0.79 2.27; Ru 0.81 2.75 -0.29; Ru 2.64 1.23 0.61; Ru -1.92 2.01 1.07; Ru -2.40 -0.65 1.80; Ru -0.20 -1.68 -2.69; B 0.71 -2.86 1.33; Ru -3.04 0.82 -1.06; Ru 2.28 1.42 -2.08; Ru 0.15 -3.39 -0.68; Ru -0.77 0.92 3.24; Ru 2.65 -2.36 0.47"}, "moving_most_across_the_top": "the guest", "at_the_end": {"neighbours": {"B": {"count": 3, "shortest_Å": 2.2, "mean_Å": 2.29}, "Ru": {"count": 11, "shortest_Å": 2.71, "mean_Å": 2.9}}, "charge_e": -0.11, "volume_Å³": 15.1, "moment_μB": 0.0}, "jump_Å": 1.75, "neighbours_left_behind": 5, "other_atoms_that_moved_over_1_Å": [], "band": [[0.0, 0.0], [0.1, 0.09], [0.2, 0.16], [0.7, 0.25], [1.3, -0.05], [1.6, -0.27], [1.7, -0.26], [1.8, -0.43]], "moved_with_spin": false, "rise_in_the_cell's_pressure_from_start_to_top_GPa": -0.28, "estimated_change_at_a_relaxed_volume_eV": {"barrier": -0.01}}}, {"hop": 2, "cell": 1, "between_sites_of": "Ru", "barrier_eV": {"r²SCAN": 0.4, "PBEsol": 0.37, "RPBE": 0.32}, "end_over_start_eV": {"r²SCAN": -0.62, "PBEsol": -0.62, "RPBE": -0.64}, "substitution_energy_eV": {"r²SCAN": -0.14, "PBEsol": -0.15, "RPBE": -0.15}, "binding_to_the_vacancy_eV": {"r²SCAN": 0.18, "PBEsol": 0.17, "RPBE": 0.15}, "activation_over_the_host's_own_atom_eV": {"r²SCAN": -0.34, "PBEsol": -0.37, "RPBE": -0.29}, "barrier_of_the_host's_own_atom_eV": {"r²SCAN": 0.56, "PBEsol": 0.57, "RPBE": 0.46}, "vacancy's_formation_energy_with_no_guest_eV": {"r²SCAN": 1.85, "PBEsol": 2.08, "RPBE": 1.79}, "log10_of_the_hop's_rate_per_s": {"100 °C": {"r²SCAN": 7.5, "PBEsol": 7.9, "RPBE": 8.5, "spread": 1.0}, "400 °C": {"r²SCAN": 10.2, "PBEsol": 10.4, "RPBE": 10.7, "spread": 0.5}}, "in_r²SCAN": {"with_no_vacancy": {"distance_from_the_site_Å": 0.0, "neighbours": {"B": {"count": 2, "shortest_Å": 2.2, "mean_Å": 2.2}, "Ru": {"count": 10, "shortest_Å": 2.56, "mean_Å": 2.74}}, "charge_e": -0.23, "volume_Å³": 14.2, "moment_μB": 0.0}, "at_the_start": {"neighbours": {"B": {"count": 2, "shortest_Å": 2.13, "mean_Å": 2.15}, "Ru": {"count": 9, "shortest_Å": 2.52, "mean_Å": 2.78}}, "charge_e": -0.19, "volume_Å³": 15.3, "moment_μB": 0.0, "atoms_near": "B -0.74 -1.74 -0.98; B -1.47 -0.21 -1.60; Ru 2.19 1.14 -0.49; Ru 0.20 -1.41 2.24; Ru -1.97 1.62 -0.72; Ru -1.78 0.56 1.94; Ru 1.38 1.26 1.96; Ru 0.43 -0.64 -2.60; Ru -2.64 -1.18 -0.05; Ru -0.16 2.89 0.45; B 2.80 -0.47 0.95; Ru 0.41 2.33 -2.26; B 2.40 -1.08 -2.23; B 2.23 -2.02 1.84; B -0.27 0.45 3.49; Ru -1.23 -3.28 0.51"}, "at_the_top": {"neighbours": {"B": {"count": 3, "shortest_Å": 2.2, "mean_Å": 2.36}, "Ru": {"count": 9, "shortest_Å": 2.68, "mean_Å": 2.88}}, "charge_e": -0.07, "volume_Å³": 15.7, "moment_μB": 0.0, "atoms_near": "B -1.08 -1.35 -1.36; B 1.53 -1.09 1.37; B -1.72 0.22 -1.90; Ru -0.32 -0.93 2.49; Ru 2.01 1.70 -0.71; Ru -1.87 1.09 1.69; Ru 0.28 -0.11 -2.76; B 2.69 0.09 0.72; Ru 1.30 1.76 1.77; Ru -2.79 -0.67 -0.23; Ru -2.02 2.06 -0.93; Ru -1.32 -2.73 0.38; Ru -0.24 3.24 0.25; B 2.24 -0.58 -2.30; B -0.31 1.10 3.25; Ru 0.08 -2.88 -2.15"}, "moving_most_across_the_top": "the guest", "at_the_end": {"neighbours": {"B": {"count": 5, "shortest_Å": 2.16, "mean_Å": 2.23}, "Ru": {"count": 9, "shortest_Å": 2.75, "mean_Å": 2.85}}, "charge_e": -0.14, "volume_Å³": 14.3, "moment_μB": 0.0}, "jump_Å": 2.28, "neighbours_left_behind": 7, "other_atoms_that_moved_over_1_Å": [], "band": [[0.0, 0.0], [0.1, 0.09], [0.3, 0.29], [0.6, 0.41], [1.0, 0.29], [1.4, 0.15], [1.7, 0.11], [1.9, -0.06], [2.1, -0.31], [2.2, -0.55], [2.3, -0.66]], "moved_with_spin": false, "rise_in_the_cell's_pressure_from_start_to_top_GPa": -0.09, "estimated_change_at_a_relaxed_volume_eV": {"barrier": 0.0}}}, {"hop": 3, "cell": 2, "between_sites_of": "Ru", "barrier_eV": {"r²SCAN": 0.38, "PBEsol": 0.37, "RPBE": 0.36}, "end_over_start_eV": {"r²SCAN": -0.31, "PBEsol": -0.3, "RPBE": -0.3}, "substitution_energy_eV": {"r²SCAN": -0.21, "PBEsol": -0.23, "RPBE": -0.19}, "binding_to_the_vacancy_eV": {"r²SCAN": 0.08, "PBEsol": 0.08, "RPBE": 0.08}, "activation_over_the_host's_own_atom_eV": {"r²SCAN": -0.07, "PBEsol": -0.05, "RPBE": -0.06}, "barrier_of_the_host's_own_atom_eV": {"r²SCAN": 0.37, "PBEsol": 0.34, "RPBE": 0.35}, "vacancy's_formation_energy_with_no_guest_eV": {"r²SCAN": 1.36, "PBEsol": 1.6, "RPBE": 1.32}, "log10_of_the_hop's_rate_per_s": {"100 °C": {"r²SCAN": 7.7, "PBEsol": 7.9, "RPBE": 8.0, "spread": 0.3}, "400 °C": {"r²SCAN": 10.3, "PBEsol": 10.4, "RPBE": 10.4, "spread": 0.1}}, "in_r²SCAN": {"with_no_vacancy": {"distance_from_the_site_Å": 0.0, "neighbours": {"B": {"count": 1, "shortest_Å": 2.22, "mean_Å": 2.22}, "Ru": {"count": 10, "shortest_Å": 2.51, "mean_Å": 2.66}}, "charge_e": -0.18, "volume_Å³": 13.7, "moment_μB": 0.0}, "at_the_start": {"neighbours": {"B": {"count": 1, "shortest_Å": 2.19, "mean_Å": 2.19}, "Ru": {"count": 9, "shortest_Å": 2.53, "mean_Å": 2.68}}, "charge_e": -0.14, "volume_Å³": 15.0, "moment_μB": 0.0, "atoms_near": "B -1.86 0.63 -0.98; Ru 1.53 -0.75 1.88; Ru -0.41 -2.36 1.08; Ru 2.05 0.22 -1.66; Ru 2.07 1.61 0.47; Ru -0.30 1.89 -1.85; Ru 1.57 -2.15 -0.50; Ru -1.74 2.04 0.61; Ru -2.57 -0.59 0.78; Ru 0.36 1.59 2.30; B 0.07 0.04 -3.04; B -1.89 0.87 2.31; B -2.71 -0.86 -1.35; Ru -0.82 -0.62 3.24"}, "at_the_top": {"neighbours": {"B": {"count": 3, "shortest_Å": 2.1, "mean_Å": 2.21}, "Ru": {"count": 10, "shortest_Å": 2.59, "mean_Å": 2.9}}, "charge_e": -0.15, "volume_Å³": 15.3, "moment_μB": 0.0, "atoms_near": "B -1.60 1.33 -0.26; B -2.03 -0.53 -0.55; B 0.55 0.60 -2.21; Ru -0.07 -1.79 1.87; Ru 2.02 -1.59 0.27; Ru 0.15 2.50 -1.04; Ru 2.45 0.81 -0.89; Ru -2.22 -0.04 1.59; Ru -1.65 0.81 -2.30; Ru 1.77 -0.07 2.45; Ru -1.25 2.54 1.37; B -0.26 -0.78 -3.10; Ru -0.14 -3.21 -0.31; Ru 1.83 -1.15 -2.49; Ru -2.52 -2.44 0.45; Ru 2.51 2.22 1.29"}, "moving_most_across_the_top": "the guest", "at_the_end": {"neighbours": {"B": {"count": 4, "shortest_Å": 2.16, "mean_Å": 2.2}, "Ru": {"count": 11, "shortest_Å": 2.73, "mean_Å": 2.92}}, "charge_e": -0.13, "volume_Å³": 14.7, "moment_μB": 0.0}, "jump_Å": 2.09, "neighbours_left_behind": 4, "other_atoms_that_moved_over_1_Å": [], "band": [[0.0, 0.0], [0.5, 0.32], [0.7, 0.38], [0.4, 0.22], [1.1, 0.44], [1.7, 0.14], [2.0, -0.1], [2.1, -0.28]], "moved_with_spin": false, "rise_in_the_cell's_pressure_from_start_to_top_GPa": -0.19, "estimated_change_at_a_relaxed_volume_eV": {"barrier": -0.01}}}, {"hop": 4, "cell": 3, "between_sites_of": "Ru", "barrier_eV": {"r²SCAN": 1.39, "PBEsol": 1.44, "RPBE": 1.29}, "end_over_start_eV": {"r²SCAN": 0.23, "PBEsol": 0.2, "RPBE": 0.19}, "substitution_energy_eV": {"r²SCAN": 0.03, "PBEsol": -0.04, "RPBE": 0.04}, "binding_to_the_vacancy_eV": {"r²SCAN": 0.15, "PBEsol": 0.13, "RPBE": 0.15}, "activation_over_the_host's_own_atom_eV": {"r²SCAN": -0.46, "PBEsol": -0.43, "RPBE": -0.43}, "barrier_of_the_host's_own_atom_eV": {"r²SCAN": 1.7, "PBEsol": 1.74, "RPBE": 1.56}, "vacancy's_formation_energy_with_no_guest_eV": {"r²SCAN": 1.11, "PBEsol": 1.45, "RPBE": 1.13}, "log10_of_the_hop's_rate_per_s": {"100 °C": {"r²SCAN": -5.9, "PBEsol": -6.5, "RPBE": -4.5, "spread": 2.0}, "400 °C": {"r²SCAN": 2.8, "PBEsol": 2.4, "RPBE": 3.5, "spread": 1.1}}, "in_r²SCAN": {"with_no_vacancy": {"distance_from_the_site_Å": 0.1, "neighbours": {"B": {"count": 4, "shortest_Å": 2.16, "mean_Å": 2.23}, "Ru": {"count": 9, "shortest_Å": 2.57, "mean_Å": 2.73}}, "charge_e": -0.18, "volume_Å³": 13.1, "moment_μB": 0.0}, "at_the_start": {"neighbours": {"B": {"count": 4, "shortest_Å": 2.13, "mean_Å": 2.22}, "Ru": {"count": 9, "shortest_Å": 2.52, "mean_Å": 2.79}}, "charge_e": -0.16, "volume_Å³": 14.2, "moment_μB": 0.0, "atoms_near": "B -0.92 0.56 -1.84; B 1.64 1.20 0.80; B 0.83 -0.11 -2.08; B 0.10 -1.40 1.83; Ru -1.95 -0.62 1.46; Ru 0.51 2.19 -1.45; Ru 1.31 -2.03 -1.17; Ru 2.20 -0.84 1.34; Ru 2.56 0.53 -1.02; Ru -0.78 -2.69 0.26; Ru -0.17 2.46 1.41; Ru -2.40 -1.04 -1.14; Ru -0.12 0.31 3.19; B -1.51 2.33 -2.01"}, "at_the_top": {"neighbours": {"B": {"count": 3, "shortest_Å": 2.07, "mean_Å": 2.15}, "Ru": {"count": 7, "shortest_Å": 2.47, "mean_Å": 2.82}}, "charge_e": -0.15, "volume_Å³": 15.4, "moment_μB": 0.0, "atoms_near": "B 0.13 -0.21 -2.06; B -0.68 1.28 -1.62; B 2.10 0.40 0.57; Ru -1.08 -1.61 1.53; Ru 0.74 1.84 1.66; Ru 1.58 1.45 -1.46; Ru -1.58 -1.94 -1.08; B 0.94 -2.18 1.74; Ru -1.65 0.71 2.38; Ru -0.21 3.06 -0.53; Ru 0.77 -0.47 3.17; B -3.06 1.17 0.56; Ru -1.81 -0.04 -2.99; Ru 2.89 -1.47 1.32"}, "moving_most_across_the_top": "the guest", "at_the_end": {"neighbours": {"B": {"count": 3, "shortest_Å": 2.13, "mean_Å": 2.17}, "Ru": {"count": 11, "shortest_Å": 2.6, "mean_Å": 2.85}}, "charge_e": -0.18, "volume_Å³": 14.5, "moment_μB": 0.0}, "jump_Å": 2.51, "neighbours_left_behind": 8, "other_atoms_that_moved_over_1_Å": [], "band": [[0.0, 0.0], [0.0, 0.11], [0.1, -0.03], [0.1, 0.15], [0.6, 0.93], [1.2, 1.36], [1.7, 1.18], [2.3, 0.53], [2.5, 0.3], [2.5, 0.43], [2.5, 0.29]], "band's_warnings": ["neb_end_point"], "moved_with_spin": false, "rise_in_the_cell's_pressure_from_start_to_top_GPa": 0.47, "estimated_change_at_a_relaxed_volume_eV": {"barrier": 0.01}}}], "run_times": ["r²SCAN relaxations and elastic bands in our DFT code, for a hop into a vacancy, 4 runs (107 atoms): 33 to 49 s each on one H200.", "searches for lower electronic states, and single points in r²SCAN, PBEsol and RPBE, in our DFT code, 9 runs (107 to 108 atoms): 750 to 3,201 s each on 16 vCPUs (AMD EPYC, Intel Xeon).", "a search for paths on the learned potential PET-MAD-S 1.6, 4 runs (107 atoms): 356 to 793 s each on 4 vCPUs (AMD EPYC, Intel Xeon).", "r²SCAN relaxations and elastic bands in our DFT code, for a hop into a vacancy, 4 runs (107 atoms): 328 to 564 s each on 16 vCPUs (AMD EPYC).", "searches for lower electronic states, and single points in r²SCAN, PBEsol and RPBE, in our DFT code, 6 runs (107 to 108 atoms): 33 to 104 s each on one H200.", "r²SCAN relaxations in our DFT code, of a guest on the host's site, 4 runs (108 atoms): 105 to 138 s each on 8 vCPUs (AMD EPYC).", "r²SCAN relaxation of an element's crystal in our DFT code, 2 runs (1 to 2 atoms): 9 to 12 s each on 8 vCPUs (AMD EPYC).", "PBEsol relaxation of an element's crystal in our DFT code, 2 runs (1 to 2 atoms): 7 to 9 s each on 8 vCPUs (AMD EPYC).", "RPBE relaxation of an element's crystal in our DFT code, 2 runs (1 to 2 atoms): 8 to 9 s each on 8 vCPUs (AMD EPYC).", "searches for lower electronic states, and single points in r²SCAN, PBEsol and RPBE, in our DFT code (108 atoms): 31 s on one H100."]}